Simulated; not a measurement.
{"formula": "HfAuGe2", "space_group": "P4/nmm", "property": "relaxed structure and formation energy", "method": {"name": "r²SCAN", "program": "dft", "known_error": "On alloys and other crystals with few anions or none in our tests, it missed measured formation enthalpies by 0.05 eV per atom and volumes by 1.5% on average. Its competing phases and elements may have used any of our builds. Put on one zero, their energies agreed within 0.13 meV per atom in nine of ten, but about one magnetic run in fifty ended in another state."}, "notes": ["A learned potential took the relaxation's first steps, and DFT finished it. No distortion of lower symmetry was looked for, except any that an order of spins or orbitals brings, so the crystal may be unstable against one.", "The values with spin–orbit coupling rest on a further run, with no atom moved. All the others leave it out.", "The hull is built from a list of measured and predicted phases of these elements, in the same method. Most of those were relaxed by a learned potential and then loosely by DFT, which in a few left the potential's cell as it was.", "In our tests the cohesive energies of 22 transition metals missed by 0.4 eV per atom on average, and a compound carries its elements' errors in proportion.", "The states at the Fermi level are averaged over about 0.1 eV.", "A label such as Ge1 counts that element's sites, in the structure's order.", "The formation energy is relative to hcp Hf, fcc Au and diamond Ge.", "Our list of phases has no other structure of this formula, so none was compared."], "values": {"formation_energy_eV_per_atom": -0.316, "energy_above_hull_meV_per_atom": 92, "cohesive_energy_eV_per_atom": 4.7, "band_gap_eV": 0.0, "states_at_fermi_level_per_eV_per_atom": 0.36, "unenhanced_sommerfeld_coefficient_mJ_per_K2_per_mol_of_atoms": 0.86, "density_g_per_cm3": 12.13, "volume_Å3_per_atom": 17.83, "magnetic_order": "none", "formation_energy_with_spin_orbit_eV_per_atom": -0.321, "band_gap_with_spin_orbit_eV": 0.0, "states_at_fermi_level_with_spin_orbit_per_eV_per_atom": 0.37, "dimensions_of_bonding": 3, "is_polar": false, "nearest_neighbours_Å": {"Au–Au": 2.76, "Ge–Ge": 2.76, "Au–Ge": 2.77, "Hf–Ge": 2.82}, "neighbours": {"Hf": "8 Ge (4 at 2.82 and 4 at 2.89 Å) and 4 Au at 3.22 Å [distorted cuboctahedron]", "Au": "4 Au at 2.76 Å, 4 Ge at 2.77 Å and 4 Hf at 3.22 Å [cuboctahedron]", "Ge1": "4 Ge at 2.76 Å and 4 Hf at 2.89 Å", "Ge2": "4 Au at 2.77 Å and 4 Hf at 2.82 Å"}, "shortest_distances_of_other_pairs_Å": {"Hf–Hf": 3.9}, "lowest_mixture_of_other_formulas": [{"formula": "HfGe2", "space_group": "Cmcm", "share_of_atoms": 0.5, "formation_energy_eV_per_atom": -0.479, "structure_is_from": "the Materials Project"}, {"formula": "HfAu3", "space_group": "Pmmn", "share_of_atoms": 0.333, "formation_energy_eV_per_atom": -0.505, "structure_is_from": "the Materials Project"}, {"formula": "Ge", "share_of_atoms": 0.167}], "energy_above_that_mixture_meV_per_atom": 92}, "structure": {"origin_choice": 2, "cell": {"a": 3.897, "c": 9.391}, "sites": [["Hf", "2c", 0.25, 0.25, 0.2726], ["Au", "2a", 0.75, 0.25, 0], ["Ge", "2b", 0.75, 0.25, 0.5], ["Ge", "2c", 0.25, 0.25, 0.7908]], "relaxed_in": "r²SCAN", "before_relaxation": {"source": "a guess, made by putting other elements into another crystal's structure, and relaxing or resizing it with learned potentials", "space_group": "P4/nmm", "origin_choice": 2, "cell": {"a": 3.878, "c": 9.423}, "sites": [["Hf", "2c", 0.25, 0.25, 0.2722], ["Au", "2a", 0.75, 0.25, 0], ["Ge", "2b", 0.75, 0.25, 0.5], ["Ge", "2c", 0.25, 0.25, 0.7881]]}}, "notes_on_the_results": {"notes": ["The relaxed crystal is itself among the listed phases, one built by analogy with a form of HfCuGe₂.", "No lower state came from starting with parallel or opposed spins."]}, "run_times": {"relaxation_and_ground_state": ["The learned potential PET-MAD, first guess at the structure, which DFT may not use (8 atoms): 7 s on 4 vCPUs (AMD EPYC).", "r²SCAN single point, 9 runs: from 9 s (8 atoms, 256 k-points, light settings) to 34 s (16 atoms, 128 k-points, spin-polarised, light settings) on 4 vCPUs (AMD EPYC), summing to 2.4 min.", "r²SCAN single point, 2 runs (16 atoms, 128 k-points, spin-polarised, light settings): 19 s each on 16 vCPUs (AMD EPYC).", "r²SCAN relaxation (8 atoms, 256 k-points, 5 steps): 18 s on 4 vCPUs (AMD EPYC).", "r²SCAN relaxation (8 atoms, 600 k-points, 5 steps): 13 s on 16 vCPUs (AMD EPYC).", "r²SCAN single point with band energies (8 atoms, 294 k-points, bands at 160 k-points): 15 s on 4 vCPUs (AMD EPYC).", "r²SCAN single point with density of states (8 atoms, 128 k-points, 1,024-point k-mesh for the density of states): 14 s on 4 vCPUs (AMD EPYC).", "r²SCAN+SOC single point with density of states (8 atoms, 128 k-points, 1,024-point k-mesh for the density of states): 23 s on 16 vCPUs (AMD EPYC).", "Together these used 33 vCPU-minutes."]}}